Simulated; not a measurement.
{"formula": "Ba2InO3F", "space_group": "P4/nmm", "property": "point defect", "of": {"defect": "F on O's site", "site": ["O", "2c", 0.25, 0.25, 0.9179]}, "method": {"name": "DD-RSH-CAM supercell at one k-point, with the atoms held where r²SCAN left them after a search in PBEsol, and corrected for its size", "program": "VASP 6.6.1, with our DFT code for the band gap and the permittivities, and pydefect 0.10.1 for the correction"}, "notes": ["In our tests on nine oxides of Zn, Cd or main-group metals, DD-RSH-CAM's gap was always wider than the measured one, by 0.7 eV on average. So this gap may be too wide, and levels may lie nearer one edge or both than is given.", "The remaining notes are on the crystal's structure and ground state.", "The gap in r²SCAN is typically 20 to 30% too narrow, by our tests."], "caution": "Some of these results are doubtful; see the notes after them.", "structure": {"origin_choice": 2, "cell": {"a": 4.178, "c": 13.923}, "sites": [["Ba", "2c", 0.25, 0.25, 0.1021], ["Ba", "2c", 0.25, 0.25, 0.3801], ["In", "2c", 0.25, 0.25, 0.7663], ["O", "2c", 0.25, 0.25, 0.9179], ["O", "4f", 0.75, 0.25, 0.2591], ["F", "2c", 0.25, 0.25, 0.5743]], "relaxed_in": "r²SCAN", "starting_structure": "a calculated one from the Materials Project"}, "values": {"host_band_gap_eV": 5.1, "stable_charges": null, "transition_levels": [{"charges": "+1/-1", "above_valence_band_eV": null, "below_conduction_band_eV": null}]}, "ground_state": {"method": "r²SCAN", "program": "our DFT code", "energy_above_hull_meV_per_atom": 0, "magnetic_order": "none"}, "notes_on_the_results": {"notes": ["Charges from +1 to −1 were calculated, in a supercell of 112 atoms whose images lie 11.8 Å apart. There, at one mean-value k-point, away from Γ, VASP relaxed ten defect structures with PBEsol, and then, with r²SCAN, the best at each charge that the defect held. A relaxation stops, often at its first step in the second functional, once it is predicted to gain under 4 meV more in the first or 8 meV in the second, and that gain is counted. One that runs out of steps may have up to 50 meV left. The size correction (after Kumagai and Oba) uses a static permittivity of 15 to 23 by axis. Of two sites it is on the one that is lowest at a charge of +1, by 0.31 eV in PBEsol. Its other charges were started only there, and on another site its levels may differ.", "VASP then ran DD-RSH-CAM on two of the defect's structures and on the perfect cell, with the atoms held. Those are the states that were stable in r²SCAN or might become so, and the hybrid hasn't tested any other charge. The valence-band top is the perfect cell's highest level, moved by r²SCAN's step from its k-point to the true top, and the gap of 5.1 eV is DD-RSH-CAM's by our DFT code. DD-RSH-CAM's share of exact exchange falls from 100% at short range to 28% at long range, which is the inverse of the crystal's electronic permittivity, and is half way between at 0.4 Å.", "As the Fermi level rises through the gap, the defect's charge seems to go from +1 to −1. (+1/−1) isn't settled: at a charge of 0, the search for a trapped electron found only one that has at most a quarter of its orbital on any one atom, and whose depth this method can't give. Whatever that state's energy, the charges +1 and −1 cross 4.18 eV above the valence-band top and 0.93 eV below the conduction-band bottom, so the donor level is at least that deep. The charge of −1 may not be stable at all, since the state at a charge of 0 may lie lower.", "Counting from the valence-band top, the study from r²SCAN's energies, in HSE06's gap of 3.6 eV, has (+1/−1) unsettled at 3.16 eV.", "At a charge of +1, it has 1 In at 2.26 Å and 5 Ba at 2.72 to 3.04 Å, where O had 1 In at 2.11 Å and 5 Ba at 2.56 to 2.97 Å. At a charge of −1, it has 4 Ba at 2.52 to 2.61 Å and 3 O at 2.81 to 2.85 Å, where O had 1 In at 2.11 Å and 5 Ba at 2.56 to 2.97 Å (of which 2 Ba are now 4.97 Å away and 1 In is now 3.34 Å away), and lies 2.3 Å off the site.", "At a charge of −1 the extra electrons spread widely from each of the search's usual starting structures that settled in PBEsol, whose conduction band lies too low. So three distorted starting structures were relaxed again at a k-point where that band lies 0.98 eV higher. The lowest structure that kept those electrons localised was relaxed in r²SCAN at the usual k-point, and kept them there too.", "At a charge of −1 it has moved so far that it is really an interstitial beside a vacancy. Only the nearest neighbours are listed, so longer bonds may be left out."], "on_the_method": {"known_error": "This sort of defect wasn't checked systematically, but donors' levels deeper than 0.1 eV were 0.4 eV from measured ones on average, and anion vacancies' 0.2 eV."}}, "run_times": {"this_property": ["Our DFT code, r²SCAN DFPT permittivity and Born charges with their ground state (14 atoms, 36 k-points, further k-points of its own for the field's response): 9 s on 16 vCPUs (AMD EPYC).", "Our DFT code, RPA@r²SCAN dielectric matrix at one q-point with its ground state (14 atoms, 4 k-points, 1,014 empty bands, 150 eV screening cutoff): 24 s on 16 vCPUs (AMD EPYC).", "Our DFT code, DD-RSH-CAM single point (14 atoms, 36 k-points): 41 s on 16 vCPUs (AMD EPYC).", "Our DFT code, DD-RSH-CAM's screened stand-in single point with band energies (14 atoms, 36 k-points, bands at 1 k-point): 51 s on 16 vCPUs (AMD EPYC).", "Our DFT code, r²SCAN single point (14 atoms, 36 k-points): 6 s on 4 vCPUs (AMD EPYC).", "Our DFT code, HSE06 single point with band energies (14 atoms, 36 k-points, bands at 1 k-point): 43 s on 16 vCPUs (AMD EPYC).", "Our DFT code, r²SCAN single point with band energies (14 atoms, 147 k-points, bands at 4 k-points): 11 s on 4 vCPUs (AMD EPYC).", "Our DFT code, r²SCAN DFPT Γ-point phonons, permittivity and Born charges with their ground state (14 atoms, 36 k-points, further k-points of its own for the field's response): 23 s on 16 vCPUs (AMD EPYC).", "pydefect, finite-size charge corrections, 15 runs: 2 to 5 s each on 4 vCPUs (AMD EPYC), summing to 42 s.", "Its runs, timed or not, include those on the perfect crystal, and the semilocal search for the defect's structures."]}}